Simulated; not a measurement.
{"formula": "Ba2Cu", "space_group": "I4/mmm", "property": "relaxed structure and formation energy", "method": {"name": "r²SCAN+rVV10", "program": "dft", "known_error": "On layered crystals in our tests, it missed measured formation enthalpies by 0.08 eV per atom and volumes by 1.9% on average. Its competing phases and elements may have used any of our builds. Put on one zero, their energies agreed within 0.13 meV per atom in nine of ten, but about one magnetic run in fifty ended in another state."}, "notes": ["A learned potential took the relaxation's first steps, and DFT finished it. No distortion of lower symmetry was looked for, except any that an order of spins or orbitals brings, so the crystal may be unstable against one.", "The hull is built from a list of measured and predicted phases of these elements, in the same method. Most of those were relaxed by a learned potential and then loosely by DFT, which in a few left the potential's cell as it was.", "In our tests the cohesive energies of 22 transition metals missed by 0.4 eV per atom on average, and a compound carries its elements' errors in proportion.", "The states at the Fermi level are averaged over about 0.1 eV.", "The formation energy is relative to bcc Ba and fcc Cu."], "structure": {"cell": {"a": 3.957, "c": 14.941}, "sites": [["Ba", "4e", 0, 0, 0.377], ["Cu", "2a", 0, 0, 0]], "relaxed_in": "r²SCAN+rVV10", "before_relaxation": {"source": "a calculated one from the Alexandria database", "space_group": "I4/mmm", "cell": {"a": 4.037, "c": 14.965}, "sites": [["Ba", "4e", 0, 0, 0.3744], ["Cu", "2a", 0, 0, 0]]}}, "values": {"formation_energy_eV_per_atom": 0.044, "energy_above_hull_meV_per_atom": 54, "cohesive_energy_eV_per_atom": 2.82, "band_gap_eV": 0.0, "states_at_fermi_level_per_eV_per_atom": 0.73, "unenhanced_sommerfeld_coefficient_mJ_per_K2_per_mol_of_atoms": 1.72, "density_g_per_cm3": 4.8, "volume_Å3_per_atom": 38.99, "magnetic_order": "none", "dimensions_of_bonding": 2, "is_polar": false, "nearest_neighbours_Å": {"Ba–Cu": 3.35}, "neighbours": {"Ba": "4 Cu at 3.35 Å and 5 Ba (1 at 3.68 and 4 at 3.96 Å)", "Cu": "8 Ba at 3.35 Å [cube]"}, "shortest_distances_of_other_pairs_Å": {"Cu–Cu": 3.96}, "lowest_mixture_of_other_formulas": [{"formula": "BaCu", "space_group": "P6_3/mmc", "share_of_atoms": 0.667, "formation_energy_eV_per_atom": -0.016, "structure_is_from": "the Materials Project"}, {"formula": "Ba", "share_of_atoms": 0.333}], "energy_above_that_mixture_meV_per_atom": 54}, "notes_on_the_results": {"notes": ["The strongest bonds, judged by their lengths, form layers, and the shortest contact between those is Ba–Ba at 4.71 Å.", "Another structure of this formula, one built by analogy with a form of Ca₂Cu, in space group Pnma, lies 38 meV per atom below the crystal. That structure has a formation energy of 0.006 eV per atom and 44.5 Å³ per atom, and is listed with 12 atoms in its primitive cell. On its own mesh of k-points, that structure's gap is zero in r²SCAN+rVV10.", "No lower state came from starting with parallel or opposed spins."]}, "run_times": {"relaxation_and_ground_state": ["The learned potential PET-MAD, first guess at the structure, which DFT may not use (3 atoms): 16 s on 4 vCPUs (AMD EPYC).", "r²SCAN+rVV10 single point, 11 runs: from 7 s (3 atoms, 72 k-points, spin-polarised) to 24 s (6 atoms, 196 k-points, spin-polarised, light settings) on 4 vCPUs (Intel Xeon), summing to 3.1 min.", "r²SCAN+rVV10 relaxation (3 atoms, 400 k-points, 5 steps): 16 s on 4 vCPUs (Intel Xeon).", "r²SCAN+rVV10 relaxation (3 atoms, 1,728 k-points, 4 steps): 8 s on 16 vCPUs (Intel Xeon).", "r²SCAN+rVV10 single point with band energies (3 atoms, 400 k-points, bands at 172 k-points): 13 s on 4 vCPUs (Intel Xeon).", "Together these used 17 vCPU-minutes."]}}